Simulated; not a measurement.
{"formula": "K2Pd(OH)6", "space_group": "R-3", "property": "orbital make-up of the electronic states", "method": {"name": "r²SCAN, with Löwdin's projections of the states", "program": "our DFT code", "known_error": "In our tests on 61 crystals, our DFT code and VASP agreed within 0.05 eV on a centre and 1 point on a share nine times in ten, but another choice of orbitals often changes a share by 10 to 60% of itself, and typically moves a centre by 0.1 eV, or by 0.3 for an early metal's d and 0.7 for a metal's p."}, "notes": ["Our DFT code projects the states on free atoms' orbitals, made orthogonal by Löwdin's method, and our own script averages over energy, so counts and shares are approximate.", "A shell's centre is the mean energy of the middle 80% of its filled states, over all its element's atoms, and its marks are the means around their 10% and 90% points. Its count includes its share of the bonds, so a formally empty shell has one too.", "What a shell has below the lowest energy that is counted, as in the 2s bands of N, O and F, is left out, so its count can be short.", "Energies are from the valence-band top, and states are counted down to −12 eV, or −17 for K 3p. A shell may have gaps between its marks, so its centre is a mean and needn't be a level. Weight in a distant band can pull a mark far out, and the centre too.", "The shares of the highest filled and the lowest empty state are means over any states that are degenerate with them. Those within 0.3 eV can differ, since a flatter band nearby can outweigh that state.", "The rest of the states lies in shells that aren't named, such as most elements' outer s, or in no orbital, as between the atoms. Most metals' empty p shells aren't projected on, so their neighbours' counts and shares take in part of that weight.", "The remaining notes are on the crystal's structure and ground state.", "In our tests on compounds of Rh, Ir, Pd, Pt or Au with oxygen or a halogen, the gap in r²SCAN was typically 30 to 50% narrower than HSE06's, which may itself be too wide."], "values": {"filled_shells": {"K 3p": {"electrons_per_atom": 6.0, "centre_eV": -11.49, "lower_mark_eV": -11.6, "upper_mark_eV": -11.4}, "Pd 4d": {"electrons_per_atom": 7.9, "centre_eV": -3.16, "lower_mark_eV": -6.3, "upper_mark_eV": -0.2}, "O 2p": {"electrons_per_atom": 5.0, "centre_eV": -2.8, "lower_mark_eV": -6.0, "upper_mark_eV": -0.5}, "H 1s": {"electrons_per_atom": 0.3, "centre_eV": -5.55, "lower_mark_eV": -6.5, "upper_mark_eV": -2.8}}, "shares_within_0.3_eV_of_the_valence_band_top_percent": {"O 2p": 66, "Pd 4d": 31, "the rest": 3}, "shares_within_0.3_eV_of_the_conduction_band_bottom_percent": {"Pd 4d": 45, "O 2p": 43, "H 1s": 2, "the rest": 10}, "shares_of_the_highest_filled_state_percent": {"O 2p": 65, "Pd 4d": 32, "the rest": 3}, "shares_of_the_lowest_empty_state_percent": {"Pd 4d": 46, "O 2p": 40, "H 1s": 3, "the rest": 11}}, "structure": {"cell": {"a": 6.396, "c": 12.611}, "sites": [["K", "6c", 0, 0, 0.2872], ["Pd", "3a", 0, 0, 0], ["O", "18f", 0.0459, 0.4623, 0.7583], ["H", "18f", 0.0194, 0.5763, 0.7995]], "relaxed_in": "r²SCAN", "starting_structure": "a calculated one, made by putting other elements into a structure from the Materials Project or the Crystallography Open Database and relaxing it with the learned potential PET-OMat"}, "ground_state": {"method": "r²SCAN", "program": "our DFT code", "energy_above_hull_meV_per_atom": 0, "magnetic_order": "none"}, "notes_on_the_results": {"notes": ["The highest energy at which K 3p holds most of the states is −11.37 eV, and the next band begins 4.75 eV above that."]}, "run_times": {"this_property": ["Our DFT code, r²SCAN single point with density of states (15 atoms, 5×5×5 k-mesh, 11×11×11 k-mesh for the density of states): 10 s on 16 vCPUs (Intel Xeon)."]}}